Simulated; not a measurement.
{"formula": "NaCdAcBr6", "space_group": "P-31c", "property": "electric field gradients and quadrupole couplings", "method": {"name": "r²SCAN+rVV10", "program": "dft", "known_error": "In our tests on 74 crystals, 83 quadrupole couplings of various elements lay typically 10% from the measured ones, and within 25% four times in five, though small ones can be far off."}, "notes": ["The gradients are for atoms at rest. Vzz is the tensor's principal value of largest size. A coupling is the size of eQVzz/h, for the isotope's tabulated quadrupole moment Q (Stone, IAEA, INDC(NDS)-0833, 2021).", "We haven't compared a gradient at Ac with measurement, so the known error doesn't cover it.", "The values leave out spin–orbit coupling.", "The remaining notes are on the crystal's structure and ground state.", "The gap of a halide in r²SCAN+rVV10 is typically 25 to 35% too narrow, by our tests."], "caution": "Some of these results are doubtful; see the notes after them.", "structure": {"cell": {"a": 7.313, "c": 12.893}, "sites": [["Na", "2b", 0, 0, 0], ["Cd", "2c", "1/3", "2/3", 0.25], ["Ac", "2d", "2/3", "1/3", 0.25], ["Br", "12i", 0.0276, 0.3557, 0.1233]], "relaxed_in": "r²SCAN+rVV10", "starting_structure": "a calculated one from the Alexandria database"}, "values": {"sites": {"Na": {"Vzz_1e21_V_per_m2": 0.044, "asymmetry": 0.0, "isotope": "23Na", "quadrupole_coupling_size_MHz": 0.111, "highest_NQR_line_MHz": 0.055}, "Cd": {"Vzz_1e21_V_per_m2": -0.42, "asymmetry": 0.0}, "Ac": {"Vzz_1e21_V_per_m2": 9.12, "asymmetry": 0.0}, "Br": {"Vzz_1e21_V_per_m2": 13.4, "asymmetry": 0.99, "isotope": "79Br", "quadrupole_coupling_size_MHz": 99.9, "highest_NQR_line_MHz": 57.6}}}, "ground_state": {"method": "r²SCAN+rVV10", "program": "dft", "energy_above_hull_meV_per_atom": 91, "magnetic_order": "none"}, "notes_on_the_results": {"notes": ["By Löwdin's projections, Br's p orbital along the axis of Vzz holds 1.80 electrons, and the two across it 1.85 each on average. These counts move charge from anions to cations, so they compare only between sites with like neighbours, and to about 0.03 electron. In our tests an imbalance of under 0.2 electron followed the gradient poorly.", "Where the asymmetry is near 1, Vzz's sign and axis say little."]}, "run_times": {"this_property": ["r²SCAN+rVV10 single point with electric field gradients (18 atoms, 75 k-points): 16 s on 16 vCPUs (Intel Xeon).", "r²SCAN+rVV10 single point (18 atoms, 75 k-points): 18 s on 16 vCPUs (Intel Xeon).", "Together these used 9.1 vCPU-minutes."]}}